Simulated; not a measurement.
{"material": "amorphous Hf₀.₅Ti₀.₅O₁.₇₁N₀.₁₉ on Ga₂AsSb", "family": "amorphous insulators on silicon, germanium and other cubic channels", "design": {"channel": "Ga2AsSb", "host": "Ti", "guest": "Hf", "share": 0.5, "nitrogen": 0.1}, "what": "one cell of amorphous Hf₀.₅Ti₀.₅O₁.₇₁N₀.₁₉", "formula": "Hf17Ti17N6O59", "method": "Quenched from the melt with the learned potential PET-MAD, which also gave the vibrations, and relaxed with its cell in r²SCAN (our DFT code). The gap with vibrations is from one snapshot, so its difference from the gap at rest is noisy. A gap is at Γ. It passes over one filled level for every 20 anions, and up to as many empty ones that are spread over fewer than ten atoms. The optical permittivity is from r²SCAN in VASP.", "check_against_measurements": {"summary": "This method failed its check, against internal photoemission from one group on 12 channels and photoemission from seven groups on silicon. Between channels, a change in the insulator's conduction edge over the channel's valence edge was 0.68 eV off (root mean square), where 0.5 was allowed and predicting no change gives 0.70. A change of insulator was 0.69 eV off for electrons, against 0.64, and 0.87 for holes, against 0.92. Without silica, both were about twice as far off as predicting no change. Against internal photoemission, the conduction edges of insulators other than silica lay 0.5 eV too low on silicon, on average, and 0.5 eV too high on germanium. Barriers for holes were 0.7 eV too high on average, and Al₂O₃'s and HfO₂'s on silicon 0.9 to 2.3 eV too high. Nine of the alloy channels weren't compared, SiGe among them. The channel's gap, which the barrier for electrons subtracts, is unchecked, as are the density, the permittivity and the bonds.", "properties": {}}, "caveats": ["By our own rule, a cell is partly crystallised if its cations' strongest Bragg peak is over half a perfect crystal's. Glassy ones have 0.15 to 0.4 of it, and some lie between.", "The hybrid's gaps of these glasses can miss those of real films by about 2 eV either way. Silica's is 9.9 eV against a measured 8.9 (Afanas'ev and Stesmans, 2000)."], "quench_ps": 13.8, "partly_crystallised": false, "density_g_cm3": 6.271, "optical_permittivity_zz": 4.605, "gap_ev": {"r2scan": 3.238, "hse06": 4.227, "dielectric_dependent_pbe0": 4.687, "dielectric_dependent_pbe0_with_vibrations": 4.463}, "cations": {"Hf": {"anions_around": 6.235, "median_bond_angstrom": 2.104}, "Ti": {"anions_around": 5.235, "median_bond_angstrom": 1.916}}, "largest_force_left_ev_angstrom": 0.036, "structure_from_learned_potential": {"lattice_angstrom": [[10.91, 0.0, 0.0], [0.0, 10.91, 0.0], [0.0, 0.0, 10.91]], "sites_fractional": [["O", 0.2672, 0.2675, 0.3306], ["Hf", 0.9994, 0.8203, 0.3415], ["Hf", 0.7139, 0.7823, 0.3521], ["Hf", 0.2408, 0.6073, 0.3255], ["O", 0.9968, 0.3142, 0.2625], ["O", 0.7069, 0.5555, 0.7409], ["O", 0.8176, 0.0299, 0.9001], ["Hf", 0.3342, 0.1193, 0.2286], ["Hf", 0.1062, 0.4196, 0.8526], ["Ti", 0.8708, 0.6105, 0.7767], ["O", 0.9917, 0.8536, 0.9912], ["O", 0.6948, 0.1408, 0.4441], ["Hf", 0.6355, 0.1228, 0.8356], ["Ti", 0.3345, 0.6412, 0.0002], ["O", 0.2298, 0.0543, 0.6461], ["O", 0.2782, 0.4773, 0.9574], ["O", 0.616, 0.4138, 0.5355], ["O", 0.4643, 0.0832, 0.0965], ["Ti", 0.1571, 0.3336, 0.1788], ["N", 0.9337, 0.2942, 0.8455], ["Ti", 0.9896, 0.1267, 0.2568], ["Hf", 0.0049, 0.8828, 0.8022], ["O", 0.5699, 0.9759, 0.9155], ["O", 0.1132, 0.4707, 0.4524], ["N", 0.5781, 0.8957, 0.2954], ["O", 0.195, 0.7235, 0.0093], ["O", 0.9805, 0.5475, 0.885], ["O", 0.5753, 0.8036, 0.7384], ["O", 0.3218, 0.0502, 0.8779], ["Hf", 0.6768, 0.3174, 0.3824], ["N", 0.2991, 0.2562, 0.0847], ["O", 0.7315, 0.2786, 0.2114], ["Ti", 0.4689, 0.7802, 0.2222], ["O", 0.34, 0.4825, 0.4182], ["O", 0.8295, 0.4172, 0.4281], ["O", 0.4817, 0.2491, 0.8494], ["O", 0.6087, 0.6788, 0.2139], ["Hf", 0.1819, 0.1386, 0.9768], ["O", 0.8336, 0.8128, 0.2158], ["O", 0.0519, 0.0592, 0.8787], ["N", 0.6759, 0.6449, 0.4788], ["O", 0.2014, 0.7107, 0.4826], ["Ti", 0.5598, 0.0308, 0.3941], ["O", 0.6997, 0.2268, 0.9782], ["O", 0.0707, 0.323, 0.029], ["O", 0.5758, 0.4543, 0.3035], ["Hf", 0.507, 0.5508, 0.458], ["O", 0.7762, 0.4708, 0.0635], ["O", 0.2306, 0.2655, 0.8403], ["Hf", 0.2524, 0.6666, 0.6682], ["O", 0.4284, 0.8079, 0.0547], ["N", 0.9672, 0.0204, 0.6597], ["Ti", 0.9853, 0.472, 0.3547], ["O", 0.1804, 0.5046, 0.7113], ["O", 0.3644, 0.6162, 0.1731], ["O", 0.1144, 0.2363, 0.5327], ["O", 0.9083, 0.143, 0.1065], ["O", 0.8624, 0.7741, 0.7819], ["O", 0.5142, 0.1737, 0.298], ["Hf", 0.8655, 0.314, 0.0259], ["O", 0.3591, 0.6847, 0.8289], ["O", 0.4422, 0.5841, 0.6318], ["O", 0.338, 0.9366, 0.2855], ["O", 0.7005, 0.0379, 0.1462], ["O", 0.1537, 0.7622, 0.2442], ["Ti", 0.7553, 0.5251, 0.5605], ["Ti", 0.4237, 0.9647, 0.9855], ["Ti", 0.2385, 0.3393, 0.4804], ["Ti", 0.2979, 0.8667, 0.4439], ["O", 0.8581, 0.8629, 0.4555], ["Hf", 0.3496, 0.1709, 0.7228], ["Ti", 0.1299, 0.8524, 0.0985], ["O", 0.239, 0.9788, 0.0708], ["Hf", 0.8142, 0.0284, 0.5395], ["O", 0.9575, 0.635, 0.342], ["Hf", 0.6103, 0.5095, 0.1204], ["O", 0.1348, 0.4945, 0.2204], ["Hf", 0.5362, 0.6351, 0.7818], ["O", 0.4233, 0.0007, 0.4847], ["O", 0.1301, 0.7796, 0.7375], ["Ti", 0.3921, 0.342, 0.9726], ["N", 0.0094, 0.957, 0.2078], ["O", 0.3543, 0.2919, 0.5872], ["O", 0.3635, 0.8247, 0.6043], ["O", 0.6459, 0.9266, 0.5253], ["O", 0.5245, 0.575, 0.9637], ["O", 0.7567, 0.1345, 0.6949], ["Ti", 0.5089, 0.9105, 0.631], ["O", 0.9093, 0.5686, 0.6239], ["O", 0.1366, 0.9361, 0.4416], ["O", 0.1432, 0.1463, 0.1905], ["Ti", 0.6214, 0.1771, 0.1316], ["Ti", 0.9103, 0.1343, 0.7969], ["Hf", 0.8587, 0.958, 0.085], ["O", 0.5197, 0.3516, 0.0803], ["O", 0.5071, 0.0646, 0.7007], ["O", 0.9423, 0.0973, 0.4198], ["O", 0.4055, 0.7191, 0.3775], ["Ti", 0.097, 0.0709, 0.5526]]}, "structure_after_r2scan": {"lattice_angstrom": [[10.858, 0.266, 0.045], [0.266, 10.811, 0.163], [0.045, 0.163, 11.008]], "sites_fractional": [["O", 0.2753, 0.286, 0.3252], ["Hf", 0.033, 0.8149, 0.3795], ["Hf", 0.75, 0.7546, 0.3171], ["Hf", 0.2527, 0.5972, 0.3106], ["O", 0.9766, 0.333, 0.2437], ["O", 0.7108, 0.5624, 0.7384], ["O", 0.8197, 0.0375, 0.8935], ["Hf", 0.3343, 0.1217, 0.2317], ["Hf", 0.0961, 0.4233, 0.8516], ["Ti", 0.8672, 0.6278, 0.7697], ["O", 0.0039, 0.8664, 0.987], ["O", 0.6909, 0.1393, 0.4441], ["Hf", 0.6381, 0.1273, 0.8369], ["Ti", 0.3355, 0.6322, 0.9969], ["O", 0.2292, 0.0584, 0.6523], ["O", 0.2732, 0.4737, 0.9576], ["O", 0.632, 0.4124, 0.5405], ["O", 0.4638, 0.0829, 0.0961], ["Ti", 0.1423, 0.3306, 0.1825], ["N", 0.931, 0.3015, 0.845], ["Ti", 0.9809, 0.107, 0.2586], ["Hf", 0.0104, 0.8861, 0.7979], ["O", 0.5832, 0.9766, 0.9221], ["O", 0.1086, 0.4781, 0.4379], ["N", 0.601, 0.8855, 0.3085], ["O", 0.2015, 0.7261, 0.0196], ["O", 0.9753, 0.562, 0.8808], ["O", 0.5621, 0.8021, 0.7517], ["O", 0.3181, 0.0473, 0.886], ["Hf", 0.6969, 0.3183, 0.3877], ["N", 0.2812, 0.2442, 0.0862], ["O", 0.7328, 0.2724, 0.2143], ["Ti", 0.4828, 0.7947, 0.2319], ["O", 0.3398, 0.4905, 0.4371], ["O", 0.8419, 0.4221, 0.4272], ["O", 0.4749, 0.2496, 0.8541], ["O", 0.6092, 0.6676, 0.2207], ["Hf", 0.1658, 0.139, 0.9717], ["O", 0.7992, 0.7987, 0.1476], ["O", 0.0552, 0.062, 0.8595], ["N", 0.6808, 0.6434, 0.4709], ["O", 0.1916, 0.7134, 0.4741], ["Ti", 0.5644, 0.0246, 0.3982], ["O", 0.6969, 0.2287, 0.9811], ["O", 0.0649, 0.3247, 0.0269], ["O", 0.5737, 0.4424, 0.3126], ["Hf", 0.5149, 0.5483, 0.4619], ["O", 0.7606, 0.4691, 0.0704], ["O", 0.2235, 0.2665, 0.8413], ["Hf", 0.2548, 0.6567, 0.662], ["O", 0.4348, 0.8114, 0.0657], ["N", 0.9692, 0.0223, 0.653], ["Ti", 0.9829, 0.4825, 0.34], ["O", 0.1785, 0.4997, 0.7076], ["O", 0.3752, 0.5877, 0.1674], ["O", 0.1125, 0.2453, 0.5262], ["O", 0.9259, 0.1368, 0.0968], ["O", 0.8607, 0.7941, 0.7742], ["O", 0.5093, 0.1619, 0.2958], ["Hf", 0.8592, 0.3129, 0.0338], ["O", 0.3501, 0.6736, 0.8257], ["O", 0.4488, 0.5779, 0.6346], ["O", 0.3555, 0.9332, 0.2853], ["O", 0.707, 0.0425, 0.1537], ["O", 0.1621, 0.7593, 0.251], ["Ti", 0.7645, 0.528, 0.5598], ["Ti", 0.4344, 0.9656, 0.987], ["Ti", 0.2412, 0.3432, 0.4774], ["Ti", 0.3113, 0.8604, 0.4437], ["O", 0.8581, 0.8637, 0.437], ["Hf", 0.345, 0.1718, 0.7279], ["Ti", 0.1264, 0.8551, 0.1065], ["O", 0.2213, 0.9877, 0.0839], ["Hf", 0.8141, 0.0228, 0.5403], ["O", 0.9365, 0.6533, 0.3324], ["Hf", 0.5913, 0.5066, 0.1274], ["O", 0.1341, 0.4967, 0.2124], ["Hf", 0.5347, 0.6296, 0.784], ["O", 0.4231, 0.9991, 0.4871], ["O", 0.1303, 0.7759, 0.7259], ["Ti", 0.3812, 0.3321, 0.9794], ["N", 0.9929, 0.9355, 0.2238], ["O", 0.3549, 0.2858, 0.5849], ["O", 0.3665, 0.8148, 0.5979], ["O", 0.6462, 0.9345, 0.5475], ["O", 0.5215, 0.576, 0.9641], ["O", 0.7544, 0.1431, 0.6918], ["Ti", 0.5067, 0.9139, 0.637], ["O", 0.9135, 0.5847, 0.6206], ["O", 0.1518, 0.9473, 0.4446], ["O", 0.138, 0.145, 0.2411], ["Ti", 0.6176, 0.1795, 0.1372], ["Ti", 0.909, 0.1452, 0.7891], ["Hf", 0.8517, 0.9523, 0.0733], ["O", 0.5055, 0.3466, 0.0875], ["O", 0.5049, 0.0647, 0.7098], ["O", 0.935, 0.1045, 0.422], ["O", 0.4071, 0.7131, 0.3719], ["Ti", 0.1008, 0.0798, 0.5527]]}, "run_times": ["r²SCAN and HSE06 on the channel's crystal in our DFT code (8 atoms): 91 s on 16 vCPUs (AMD EPYC).", "melt, quench and vibrations of the glass with PET-MAD, 6 runs (99 atoms): 1,106 to 1,254 s each on 4 vCPUs (Intel Xeon).", "r²SCAN relaxation of the glass in our DFT code, 6 runs (99 atoms): 275 to 883 s each on 16 vCPUs (AMD EPYC, Intel Xeon).", "levels of the glass in our DFT code, once with HSE06 and twice with dielectric-dependent PBE0, 6 runs (99 atoms): 352 to 771 s each on 16 vCPUs (AMD EPYC).", "melt and quench of the insulator on the channel with PET-MAD, 10 runs (239 atoms): 547 to 1,084 s each on 16 vCPUs (AMD EPYC, Intel Xeon).", "r²SCAN relaxation of the stack in our DFT code, 10 runs (239 atoms): 339 to 561 s each on 16 vCPUs (AMD EPYC, Intel Xeon)."]}